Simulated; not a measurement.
{"formula": "MgPd6Sb", "space_group": "P4/mmm", "property": "optical response and colour of a metal", "method": {"name": "r²SCAN", "program": "dft", "known_error": "In our tests on 21 metals, its reflectance near 633 nm missed the measured one by 4 percentage points in the median, but by 19 to 28 in copper, TiN and AuAl₂, and in an earlier test by 38 in VN."}, "notes": ["The spectrum is that of independent particles, without local fields or spin–orbit coupling. The free electrons' damping isn't calculated, but taken as 0.1 eV. The transitions between bands are smeared by 0.1 eV, and their lifetimes, which would smooth peaks and dips, are left out.", "A reflectance is a flat surface's at normal incidence, and the colour is that of its mirror reflection in daylight. They and ε are means over polarisations. The film is free-standing and has that mean ε, and the sunlight is AM1.5G. The sphere is far smaller than the wavelength, and a value for a range is a mean over photon energy.", "The lowest plasmon is taken as the first energy at which ε₁ rises through zero with an ε₂ under 2, or under 5 if that zero is sharp."], "structure": {"cell": {"a": 5.577, "c": 4.031}, "sites": [["Mg", "1a", 0, 0, 0], ["Pd", "2f", 0, 0.5, 0], ["Pd", "4k", 0.2486, 0.2486, 0.5], ["Sb", "1c", 0.5, 0.5, 0]], "relaxed_in": "r²SCAN", "starting_structure": "a calculated one from the Alexandria database"}, "values": {"unscreened_plasma_energy_of_free_electrons_eV": 4.02, "least_unscreened_plasma_energy_over_polarisations_eV": 3.85, "polarisation_of_plasmon_and_onset": "none, as they are those of the mean ε", "lowest_plasmon_eV": null, "interband_onset_eV": null, "reflectance_percent": {"450 nm": 58, "550 nm": 62, "633 nm": 64, "650 nm": 64}, "permittivity_at_633_nm": {"ε1": -7.1, "ε2": 25}, "interband_ε2": {"0.5 eV": 35, "0.75 eV": 38, "1 eV": 47, "1.25 eV": 56, "1.5 eV": 35, "2 eV": 24, "3 eV": 12, "5 eV": 5.6}, "plasmonic_quality_−ε1/ε2_at_633_nm": 0.29, "colour_CIELAB": {"L*": 83, "a*": 0, "b*": 4, "C*": 4}, "sunlight_absorbed_by_an_opaque_piece_percent": 36, "daylight_through_a_10_nm_film_percent": 20, "width_of_hyperbolic_range_eV": 0.0, "absorption_of_a_small_sphere_in_water_um2_per_um3": {"400 to 700 nm": 15, "700 to 1350 nm": 3.5}, "mean_interband_ε2_from_800_to_2500_nm": 44}, "ground_state": {"method": "r²SCAN", "program": "dft", "energy_above_hull_meV_per_atom": 2, "magnetic_order": "none"}, "notes_on_the_results": {"notes": ["The free electrons' plasma energy is 4.02 eV (4.1 across c and 3.9 along c). The mean ε₁ first rises through zero at 0.60 eV, but with an ε₂ of 43 that is too damped to count as a plasmon. The mean ε has no plasmon up to 24 eV. By axis, the lowest plasmons are: none under 8 eV (a zero at 0.62 eV is too damped) across c and 6.30 eV (a zero at 0.55 eV is too damped) along c.", "Up to 8 eV, the mean ε₂ of the transitions between bands has a local peak of 62 at 1.2 eV. It is already over 1 at 0.3 eV, the lowest energy that is looked at, so no onset is given.", "At 633 nm, by axis, ε is −11 + 24i across c and 0.46 + 27i along c. Depending on the polarisation, it reflects 66% across c and 58% along c, a contrast of 8 points.", "The absorption of a small sphere of it in water has no strong, clear peak between 0.5 and 5 eV, but rises to 83 μm² per μm³ by 5 eV. The sphere's plasmon needs ε₁ near −3.5 and a small ε₂.", "From 1.32 eV to 1.53 eV, ε₁ is negative for one polarisation and positive for another, and that is the widest of several such stretches. But to count as hyperbolic it has to be larger in size than ε₂ in both, and no such range is 0.05 eV wide. Within that stretch it comes nearest at 1.40 eV, where ε is −17 + 42i across c and 2.0 + 33i along c."]}, "run_times": {"this_property": ["r²SCAN single point with independent-particle optics (8 atoms, 448 k-points, 112-point k-mesh for the optics, 136 bands, k·p interpolation between the k-points): 87 s on 4 vCPUs (AMD EPYC)."]}}